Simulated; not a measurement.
{"formula": "La4PtN2Te2", "space_group": "C2/m", "property": "orbital make-up of the electronic states", "method": {"name": "r²SCAN+rVV10, with Löwdin's projections of the states", "program": "our DFT code", "known_error": "In our tests on 61 crystals, our DFT code and VASP agreed within 0.05 eV on a centre and 1 point on a share nine times in ten, but another choice of orbitals often changes a share by 10 to 60% of itself, and typically moves a centre by 0.1 eV, or by 0.3 for an early metal's d and 0.7 for a metal's p."}, "notes": ["Our DFT code projects the states on free atoms' orbitals, made orthogonal by Löwdin's method, and our own script averages over energy, so counts and shares are approximate.", "A shell's centre is the mean energy of the middle 80% of its filled states, over all its element's atoms, and its marks are the means around their 10% and 90% points. Its count includes its share of the bonds, so a formally empty shell has one too.", "What a shell has below the lowest energy that is counted, as in the 2s bands of N, O and F, is left out, so its count can be short.", "Energies are from the valence-band top, and states are counted down to −12 eV, or −17 for Te 5s. A shell may have gaps between its marks, so its centre is a mean and needn't be a level. Weight in a distant band can pull a mark far out, and the centre too.", "The shares of the highest filled and the lowest empty state are means over any states that are degenerate with them. Those within 0.3 eV can differ, since a flatter band nearby can outweigh that state.", "The rest of the states lies in shells that aren't named, such as most elements' outer s, or in no orbital, as between the atoms. Most metals' empty p shells aren't projected on, so their neighbours' counts and shares take in part of that weight.", "The d shell of La is wide enough to take in part of the neighbours' states, so its weight in the filled states can be too high.", "The f shell of La is empty in the free atom, so its count is mixed in from other states, and its weight in the filled states depends much on the projection.", "r²SCAN puts the empty f levels of La too low, so their share of the lowest empty states can be too high.", "These states are calculated without spin–orbit coupling, which would split Pt 5d and Te 5p.", "The remaining notes are on the crystal's structure and ground state.", "Without spin–orbit coupling, a narrow gap in r²SCAN+rVV10 of a compound of Sb, Te, Hg or Tl can be too wide as well as too narrow.", "With spin–orbit coupling a gap in r²SCAN+rVV10 is usually too narrow, so it needn't be nearer the real one than the gap without."], "values": {"filled_shells": {"La 5d": {"electrons_per_atom": 1.8, "centre_eV": -2.16, "lower_mark_eV": -7.6, "upper_mark_eV": -0.7}, "La 4f": {"electrons_per_atom": 0.2, "centre_eV": -1.15, "lower_mark_eV": -4.2, "upper_mark_eV": -0.3}, "Pt 5d": {"electrons_per_atom": 9.1, "centre_eV": -2.17, "lower_mark_eV": -2.8, "upper_mark_eV": -1.0}, "N 2p": {"electrons_per_atom": 3.8, "centre_eV": -1.21, "lower_mark_eV": -2.3, "upper_mark_eV": -0.4}, "Te 5s": {"electrons_per_atom": 1.7, "centre_eV": -9.94, "lower_mark_eV": -10.3, "upper_mark_eV": -9.5}, "Te 5p": {"electrons_per_atom": 4.6, "centre_eV": -1.52, "lower_mark_eV": -2.8, "upper_mark_eV": -0.4}}, "shares_within_0.3_eV_of_the_valence_band_top_percent": {"Te 5p": 49, "N 2p": 26, "La 5d": 7, "La 4f": 6, "Pt 5d": 6, "the rest": 5}, "shares_within_0.3_eV_of_the_conduction_band_bottom_percent": {"La 5d": 71, "Te 5p": 8, "La 4f": 4, "N 2p": 2, "Te 5s": 1, "the rest": 14}, "shares_of_the_highest_filled_state_percent": {"Te 5p": 65, "N 2p": 18, "La 4f": 8, "La 5d": 1, "the rest": 9}, "shares_of_the_lowest_empty_state_percent": {"La 5d": 75, "Te 5p": 6, "La 4f": 2, "Te 5s": 2, "N 2p": 1, "the rest": 14}}, "structure": {"cell": {"a": 15.947, "b": 4.184, "c": 7.592, "beta": 109.61}, "sites": [["La", "4i", 0.2121, 0, 0.1589], ["La", "4i", 0.4625, 0, 0.2358], ["Pt", "2a", 0, 0, 0], ["N", "4i", 0.3274, 0, 0.0185], ["Te", "4i", 0.1299, 0, 0.5312]], "relaxed_in": "r²SCAN+rVV10", "starting_structure": "a calculated one from the Alexandria database"}, "ground_state": {"method": "r²SCAN+rVV10", "program": "our DFT code", "energy_above_hull_meV_per_atom": 65, "magnetic_order": "none"}, "run_times": {"this_property": ["Our DFT code, r²SCAN+rVV10 single point with density of states (9 atoms, 144 k-points, 1,568-point k-mesh for the density of states): 54 s on 16 vCPUs (AMD EPYC)."]}}